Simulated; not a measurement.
{"formula": "NaTlCdTe2", "space_group": "C2/m", "property": "electric field gradients and quadrupole couplings", "method": {"name": "r²SCAN+rVV10", "program": "dft", "known_error": "In our tests on 74 crystals, 83 quadrupole couplings of various elements lay typically 10% from the measured ones, and within 25% four times in five, though small ones can be far off."}, "notes": ["The gradients are for atoms at rest. Vzz is the tensor's principal value of largest size. A coupling is the size of eQVzz/h, for the isotope's tabulated quadrupole moment Q (Stone, IAEA, INDC(NDS)-0833, 2021). A site's number counts its element's sites in the structure's order.", "Spin–orbit coupling is left out, which can move the gradients at and beside Tl and Te. In our tests it moved some heavy elements' by next to nothing, and Bi's in Bi₂Se₃ by over half.", "We haven't compared a gradient at Tl with measurement, so the known error doesn't cover it.", "The remaining notes are on the crystal's structure and ground state.", "The gap in r²SCAN+rVV10 is typically 20 to 30% too narrow, by our tests.", "With spin–orbit coupling a gap in r²SCAN+rVV10 is usually too narrow, so it needn't be nearer the real one than the gap without."], "caution": "Some of these results are doubtful; see the notes after them.", "values": {"sites": {"Na": {"Vzz_1e21_V_per_m2": -0.49, "asymmetry": 0.52, "Vzz_axis": "at 53° to its shortest bond (to Te)", "isotope": "23Na", "quadrupole_coupling_size_MHz": 1.24, "highest_NQR_line_MHz": 0.649}, "Tl": {"Vzz_1e21_V_per_m2": 1.19, "asymmetry": 0.7}, "Cd": {"Vzz_1e21_V_per_m2": 1.52, "asymmetry": 0.64}, "Te1": {"Vzz_1e21_V_per_m2": 19.3, "asymmetry": 0.86}, "Te2": {"Vzz_1e21_V_per_m2": -20.5, "asymmetry": 0.25}}}, "structure": {"cell": {"a": 17.791, "b": 4.781, "c": 8.831, "beta": 118.79}, "sites": [["Na", "4i", 0.0808, 0, 0.2368], ["Tl", "4i", 0.2488, 0, 0.7566], ["Cd", "4i", 0.4381, 0, 0.2758], ["Te", "4i", 0.1197, 0, 0.9313], ["Te", "4i", 0.3758, 0, 0.5213]], "relaxed_in": "r²SCAN+rVV10", "starting_structure": "a calculated one from the Alexandria database"}, "ground_state": {"method": "r²SCAN+rVV10", "program": "dft", "energy_above_hull_meV_per_atom": 18, "magnetic_order": "none"}, "notes_on_the_results": {"notes": ["Where the asymmetry is near 1, Vzz's sign and axis say little.", "The remaining notes are on the crystal's structure and ground state.", "The crystal's relaxation moved far from the starting structure."]}, "run_times": {"this_property": ["r²SCAN+rVV10 single point with electric field gradients (10 atoms, 135 k-points): 9 s on 16 vCPUs (Intel Xeon)."]}}